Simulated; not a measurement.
{"formula": "Ga2SiS", "space_group": "I-42d", "property": "point defect", "of": {"defect": "N on Si's site"}, "method": {"name": "r²SCAN supercell at one k-point, searched from several starting structures in PBEsol, corrected for its size, and set against HSE06's band edges", "program": "VASP 6.6.1, with our DFT code for the band edges and the permittivity, and pydefect 0.10.1 for the correction"}, "notes": ["Charges from +1 to −1 were calculated, in a supercell of 48 atoms whose images lie 10.4 Å apart. There, at one mean-value k-point, away from Γ, VASP relaxed nine defect structures with PBEsol, and then, with r²SCAN, the best at each charge that the defect held. A relaxation stops, often at its first step in the second functional, once it is predicted to gain under 4 meV more in the first or 8 meV in the second, and that gain is counted. One that runs out of steps may have up to 50 meV left. The size correction (after Kumagai and Oba) uses a static permittivity of 13.5 to 14.8 by axis.", "Only the nearest neighbours are listed, so longer bonds may be left out.", "The remaining notes are on the crystal's structure and ground state.", "The gap in r²SCAN is typically 20 to 30% too narrow, by our tests."], "caution": "Some of these results are doubtful; see the notes after them.", "structure": {"cell": {"a": 5.536, "c": 11.236}, "sites": [["Ga", "8d", 0.2392, 0.25, 0.125], ["Si", "4a", 0, 0, 0], ["S", "4b", 0, 0, 0.5]], "relaxed_in": "r²SCAN", "starting_structure": "a calculated one from the Alexandria database"}, "values": {"host_band_gap_eV": 2.12, "stable_charges": [1, -1], "transition_levels": [{"charges": "+1/-1", "above_valence_band_eV": 1.4, "below_conduction_band_eV": 0.72}], "formation_energy_with_fermi_level_at_valence_band_top_eV": {"+1": 1.5, "-1": 4.29}, "formation_energy_with_fermi_level_in_mid_gap_eV": 2.56, "growth_for_these_energies": {"favours_the_defect": "most", "chemical_potentials_from_elements_at_0_K_eV": {"N": -2.25, "Si": 0.0}, "in_equilibrium_with": ["the phases into which the crystal would decompose, in its place", "elemental Si", "solid Si₃N₄ from the Materials Project"]}}, "ground_state": {"method": "r²SCAN", "program": "our DFT code", "energy_above_hull_meV_per_atom": 51, "magnetic_order": "none"}, "notes_on_the_results": {"notes": ["Aligned by the mean electrostatic potential, HSE06's valence-band top lies 0.23 eV below r²SCAN's, and its conduction-band bottom 0.19 eV above r²SCAN's, whose gap is 1.70 eV with the supercell's settings. Unless it is said below, a deep level stays put while those edges move, so its depth changes by that edge's shift.", "The level (+1/−1) takes more than one electron at once (negative U), and there the charge 0 lies 0.25 eV higher with its electron self-trapped (and its self-interaction taken out).", "At a charge of +1, it has 4 Ga at 2.06 Å, where Si had 4 Ga at 2.38 Å. At a charge of −1, it has 4 Ga at 1.92 to 2.23 Å, where Si had 4 Ga at 2.38 Å, and lies 0.3 Å off the site, and one Ga atom has moved 1.1 Å off its site.", "These energies put the crystal 51 meV per atom above its competing phases of other formulas, so it is taken as level with them, which narrows the chemical potentials' range or fixes them.", "The following capture's numbers are only for information, and aren't settled, since one of its two states is never stable. At a charge of 0 the defect can capture a hole from the valence-band top, which frees 1.64 eV. The atoms then move, by 3.3 amu^½ Å in mass-weighted distance, and give 0.50 eV to phonons, so the emission peaks at 1.14 eV. Of that relaxation, 0.06 eV is the correction for the cell's size, mostly for the ions' polarisation beyond it. The motion and its forces are only those within the cell. By the forces that set off that motion, the phonons' mean energy is 32 meV, and so the Huang–Rhys factor is 16. That makes the band 0.30 eV wide at half its height in the cold, and 0.40 eV at 300 K. The two states' parabolas cross 0.65 eV up, which is the classical barrier to capture without light. Any error in HSE06's gap passes into these energies. This capture is at the level (+1/0), 1.64 eV above the valence-band top and 0.47 eV below the conduction-band bottom. That isn't among the levels above, since the state at a charge of 0 misses being stable by 0.25 eV where it comes nearest. In that state the electron traps itself. 30% of its orbital is on one Ga, with 13% on one N and 14% in all on two S nearby. The Ga's bond to N, of 2.05 Å, lengthens by 0.14 Å, its bond to Si, of 2.41 Å, lengthens by 0.06 Å, and its 2 bonds to S, of 2.51 Å, lengthen by 0.13 Å.", "With the Fermi level at the valence-band top, the formation energy is 3.14 eV at a charge of 0. By these runs that charge is never stable.", "N₂ is taken as no richer than at 1000 K and 1 bar, and all else is at 0 K. No growth is in equilibrium with so unstable a crystal. Its own atoms' chemical potentials are on average 0.05 eV higher than those that are used, and one element's may be many times that, which would shift the formation energies, but not the levels."], "on_the_method": {"known_error": "Twenty donors' levels were 0.15 eV from measured ones on average, but the seven deeper than 0.1 eV were 0.4 off and the worst 1.4; formation energies were 0.5 eV off for Schottky and Frenkel pairs, nearly all in halides, and a like calculation of neutral oxygen vacancies was 0.8 eV off."}}, "run_times": {"this_property": ["Our DFT code, r²SCAN single point (8 atoms, 75 k-points): 6 s on 4 vCPUs (AMD EPYC).", "Our DFT code, HSE06 single point with band energies (8 atoms, 75 k-points, bands at 2 k-points): 42 s on 16 vCPUs (AMD EPYC).", "Our DFT code, r²SCAN single point with band energies (8 atoms, 147 k-points, bands at 4 k-points): 6 s on 4 vCPUs (Intel Xeon 6975P-C).", "Our DFT code, r²SCAN DFPT Γ-point phonons, permittivity and Born charges with their ground state (8 atoms, 5×5×5 k-mesh, 9×9×9 k-mesh for the density and further k-points of its own for the field's response): 46 s on 16 vCPUs (AMD EPYC).", "pydefect, finite-size charge corrections, 11 runs: 2 to 3 s each on 4 vCPUs (Intel Xeon), summing to 24 s.", "Its runs, timed or not, include those on the perfect crystal, and any on an element, but not those behind its hull of competing phases."]}}